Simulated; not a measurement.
{"material": "amorphous Si₇₁Zn₂₉ oxide", "family": "silicate glasses and oxynitrides", "design": {"base": "Si", "second": "Zn", "second_percent": 29, "third": null, "third_percent": 0, "fourth": null, "fourth_percent": 0, "nitrogen": 0}, "nominal_atomic_percent": {"O": 63.1, "Si": 26.2, "Zn": 10.7}, "method": "One cell of this glass, which learned potentials quenched from the melt and DFT then relaxed. One cell's values scatter about the glass's. Springs kept the hot anions from pairing. So fast a quench leaves more disorder than a real glass has, and the composition may really crystallise or unmix. VASP then calculated the cells in r²SCAN+rVV10 at one k-point, without spin. A cell counts as relaxed if no force is over 0.15 eV/Å. A learned potential proposes how the ions follow a strain or a field, and directions in which it slides are pinned. That can leave one cell's modulus a fifth too high. The moduli are Voigt's averages, an upper bound. Neighbours are counted within 1.32 times the cation's usual distance to its three nearest anions, and their means are over the cations. The mean bond length averages each kind of bond's median. The formation energy is from the elements' crystals and molecules, whose runs had their own cutoff and k-meshes, with no correction. The electrons' responses are plain r²SCAN's. The spectrum is of independent electrons on a finer mesh, with the empty bands raised by HSE06's shift. Tauc's line is fitted where α is 30,000 to 200,000 per cm, and no gap is given where it ends well below the cells' lowest transitions. The index is at 633 nm, from ε∞ in a finite field, with that spectrum's dispersion.", "check_against_measurements": {"summary": "Against measurements on dense films and bulk glasses of oxides and oxynitrides, this method's mean error, and its root-mean-square error in a change, were: density 1% low and 5% (45 cases); Young's modulus 18% low and 21% (29 cases); index 1% high and 3% (34 cases); dielectric constant κ 3% low and 37% (76 cases); Tauc gap 13% low and 23% (31 cases, and 1 with no value). Over amorphous materials of all sorts, they were 1% high and 2% for 50 bond lengths, and 1% high and 13% for 53 coordination numbers. No formation energy or thermal conductivity was compared.", "properties": {"density": {"bar": "met", "least_change_taken_as_resolved": "12%"}, "Young's modulus": {"bar": "missed, with an error in a change of 21% (23% among films), against a bar of 11% and 64% for predicting no change", "least_change_taken_as_resolved": "26%"}, "refractive index": {"bar": "missed, with an error in a change of 4.1% among films, against a bar of 3.5% and 19% for predicting no change", "least_change_taken_as_resolved": "7%"}, "dielectric constant κ": {"bar": "missed, with an error in a change of 37% (45% among films), against a bar of 15% and 90% for predicting no change", "least_change_taken_as_resolved": "57%"}, "Tauc gap": {"bar": "missed, with an error in a change of 23%, against a bar of 9% and 39% for predicting no change", "least_change_taken_as_resolved": "26%"}, "mean bond length": {"bar": "missed, with an error in a change of 2.7% among films, against a bar of 2% and 22% for predicting no change", "least_change_taken_as_resolved": "4%"}, "mean coordination number": {"bar": "missed, with an error in a change of 13% (15% among films), against a bar of 10% and 69% for predicting no change", "least_change_taken_as_resolved": "17%"}}}, "atoms_in_the_cell": {"O": 63, "Si": 26, "Zn": 11}, "density_g_per_cm3": 2.85, "youngs_modulus_gpa": 53.227, "mean_coordination": 3.946, "mean_bond_length_angstrom": 1.725, "formation_energy_ev_per_atom": -2.615, "static_dielectric_constant": 5.365, "refractive_index": 1.55, "tauc_gap_ev": 4.965, "bulk_modulus_gpa": 42.122, "shear_modulus_gpa": 20.641, "electronic_dielectric_constant": 2.369, "hse06_gap_between_levels_at_gamma_ev": 4.971, "failures": [], "structure_from_the_learned_potential": {"cubic_cell_side_angstrom": 11.337, "positions_angstrom": {"O": [[1.245, 3.184, 2.686], [9.977, 5.983, 7.552], [5.916, 3.802, 8.077], [8.394, 9.926, 0.928], [8.048, 10.553, 9.778], [0.993, 7.786, 9.069], [9.208, 8.981, 5.548], [7.912, 7.35, 0.047], [6.438, 2.332, 10.462], [0.818, 8.006, 2.812], [10.43, 4.228, 5.707], [5.058, 0.098, 3.029], [10.922, 5.916, 10.459], [9.407, 6.374, 4.388], [7.641, 10.628, 4.11], [5.31, 6.449, 1.798], [10.033, 7.823, 1.396], [1.83, 1.649, 6.692], [6.105, 8.527, 9.634], [3.271, 10.986, 7.776], [6.103, 4.0, 1.179], [3.903, 8.533, 1.146], [3.099, 9.73, 10.126], [0.03, 10.176, 1.682], [3.45, 2.124, 3.444], [10.355, 9.562, 10.648], [3.967, 0.5, 5.43], [6.979, 7.37, 4.877], [11.027, 3.534, 8.259], [5.88, 10.941, 8.462], [5.179, 4.608, 3.598], [10.27, 1.29, 2.171], [9.654, 0.807, 11.078], [8.35, 2.805, 0.879], [10.833, 3.307, 0.646], [7.643, 4.783, 10.529], [7.874, 8.051, 2.684], [0.677, 5.848, 4.303], [8.532, 3.853, 7.566], [6.813, 4.478, 5.718], [3.585, 1.068, 10.044], [2.057, 5.714, 10.376], [10.38, 10.873, 4.044], [7.047, 6.109, 7.908], [4.755, 8.533, 3.497], [2.59, 1.738, 0.976], [1.499, 2.694, 10.028], [4.271, 4.051, 5.976], [3.43, 4.565, 8.438], [1.224, 0.09, 9.29], [0.8, 5.515, 1.73], [1.059, 7.956, 0.278], [3.72, 3.718, 10.865], [4.595, 6.288, 10.202], [7.507, 5.498, 2.874], [7.787, 9.125, 7.699], [4.245, 2.026, 7.637], [9.093, 11.21, 6.387], [10.257, 4.29, 3.072], [1.328, 0.588, 3.024], [10.52, 9.3, 7.81], [5.745, 2.252, 4.607], [2.959, 6.591, 2.921]], "Si": [[5.523, 3.826, 4.949], [6.028, 5.1, 2.323], [9.166, 10.568, 10.938], [6.846, 9.811, 8.978], [0.123, 8.579, 1.455], [7.1, 3.445, 0.004], [1.352, 6.491, 2.961], [7.977, 6.777, 3.748], [4.391, 3.641, 7.531], [0.108, 4.062, 2.006], [3.246, 0.94, 6.806], [10.512, 5.181, 4.419], [2.849, 2.326, 10.825], [2.822, 11.059, 9.332], [4.603, 1.188, 4.107], [7.122, 4.58, 7.333], [4.217, 7.482, 2.382], [3.529, 5.098, 9.992], [0.922, 6.892, 10.409], [10.047, 4.396, 7.291], [11.159, 0.05, 2.738], [8.501, 8.323, 1.188], [2.171, 1.89, 2.533], [9.025, 10.514, 4.846], [9.205, 9.715, 7.031], [9.721, 2.002, 0.829]], "Zn": [[7.416, 7.466, 6.676], [0.874, 1.87, 8.288], [6.46, 9.219, 3.945], [0.388, 9.731, 9.383], [4.308, 8.35, 10.481], [5.64, 1.276, 9.21], [9.108, 5.932, 10.911], [0.247, 4.119, 10.044], [4.285, 10.085, 2.136], [10.982, 7.443, 7.794], [6.555, 6.528, 9.898]]}}, "structure_relaxed_by_dft": {"cubic_cell_side_angstrom": 11.271, "positions_angstrom": {"O": [[1.247, 3.182, 2.65], [9.904, 5.899, 7.482], [5.851, 3.745, 8.056], [8.336, 9.896, 0.923], [7.995, 10.514, 9.699], [1.0, 7.695, 9.005], [9.141, 8.961, 5.481], [7.851, 7.31, 0.059], [6.375, 2.277, 10.436], [0.822, 7.982, 2.831], [10.324, 4.132, 5.647], [5.072, 0.157, 2.935], [10.848, 5.86, 10.401], [9.342, 6.348, 4.404], [7.593, 10.66, 4.083], [5.292, 6.453, 1.764], [9.971, 7.785, 1.418], [1.798, 1.588, 6.553], [6.053, 8.497, 9.583], [3.238, 10.883, 7.684], [6.05, 3.969, 1.199], [3.855, 8.514, 1.12], [3.011, 9.616, 10.019], [0.048, 10.141, 1.676], [3.468, 2.168, 3.447], [10.289, 9.487, 10.586], [4.02, 0.485, 5.367], [6.901, 7.36, 4.872], [10.98, 3.467, 8.193], [5.846, 10.896, 8.344], [5.148, 4.646, 3.599], [10.253, 1.308, 2.166], [9.621, 0.809, 10.999], [8.294, 2.767, 0.908], [10.771, 3.303, 0.613], [7.595, 4.729, 10.49], [7.819, 8.05, 2.694], [0.664, 5.794, 4.294], [8.472, 3.758, 7.566], [6.782, 4.494, 5.726], [3.584, 1.005, 9.982], [2.048, 5.653, 10.364], [10.348, 10.854, 4.052], [7.022, 6.048, 7.939], [4.728, 8.546, 3.463], [2.61, 1.701, 0.983], [1.518, 2.647, 9.951], [4.236, 4.025, 5.934], [3.374, 4.543, 8.387], [1.197, 0.085, 9.2], [0.802, 5.514, 1.713], [1.055, 7.911, 0.286], [3.735, 3.664, 10.798], [4.571, 6.244, 10.15], [7.474, 5.497, 2.858], [7.731, 9.057, 7.644], [4.169, 1.997, 7.589], [9.041, 11.171, 6.385], [10.175, 4.279, 3.024], [1.374, 0.592, 3.043], [10.456, 9.212, 7.763], [5.779, 2.276, 4.572], [2.958, 6.563, 2.923]], "Si": [[5.51, 3.839, 4.928], [5.994, 5.104, 2.31], [9.111, 10.514, 10.861], [6.794, 9.764, 8.898], [0.129, 8.541, 1.465], [7.045, 3.398, 0.032], [1.352, 6.461, 2.969], [7.919, 6.774, 3.755], [4.328, 3.609, 7.486], [0.107, 4.061, 1.974], [3.223, 0.902, 6.71], [10.427, 5.135, 4.396], [2.858, 2.273, 10.761], [2.791, 10.969, 9.243], [4.641, 1.215, 4.057], [7.08, 4.525, 7.347], [4.192, 7.475, 2.366], [3.508, 5.049, 9.947], [0.915, 6.83, 10.365], [9.975, 4.309, 7.237], [11.137, 0.071, 2.748], [8.443, 8.294, 1.194], [2.195, 1.901, 2.535], [8.974, 10.515, 4.828], [9.149, 9.653, 6.985], [9.678, 1.992, 0.826]], "Zn": [[7.324, 7.379, 6.669], [0.874, 1.834, 8.178], [6.419, 9.242, 3.928], [0.408, 9.632, 9.329], [4.261, 8.281, 10.409], [5.605, 1.283, 9.123], [9.054, 5.882, 10.881], [0.245, 4.053, 9.981], [4.234, 10.082, 2.092], [10.909, 7.354, 7.744], [6.519, 6.49, 9.902]]}}, "run_times": ["melt and quench on the learned potential PET-MAD-S 1.6 (with VASP's single points, to correct its pressure), 6 runs (98 to 100 atoms): 5,827 to 8,968 s each on 4 vCPUs (AMD EPYC).", "r²SCAN+rVV10 relaxation in VASP, 6 runs (98 to 100 atoms): 526 to 1,661 s each on 16 vCPUs (AMD EPYC, Intel Xeon).", "r²SCAN response to a field in VASP, 4 runs (98 to 100 atoms): 959 to 1,743 s each on 16 vCPUs (AMD EPYC, Intel Xeon).", "r²SCAN+rVV10 force constants in VASP, 4 runs (98 to 100 atoms): 1,171 to 1,593 s each on 16 vCPUs (AMD EPYC, Intel Xeon).", "r²SCAN+rVV10 elastic constants in VASP, 6 runs (98 to 100 atoms): 1,760 to 3,809 s each on 16 vCPUs (AMD EPYC, Intel Xeon).", "HSE06 levels in VASP, 4 runs (98 to 100 atoms): 145 to 299 s each on 16 vCPUs (AMD EPYC, Intel Xeon).", "r²SCAN optical spectrum in VASP, 4 runs (98 to 100 atoms): 578 to 855 s each on 16 vCPUs (AMD EPYC, Intel Xeon).", "r²SCAN response to a field in VASP (again, by damped steps, as the Born charges had missed their sum rule) (100 atoms): 2,779 s on 16 vCPUs (AMD EPYC)."]}